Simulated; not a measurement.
{"material": "amorphous SiO₂/largely crystalline HfO₂ with an oxide layer of 75% Dy and 25% Gd", "family": "dipole layers between amorphous silica and largely crystalline hafnia", "design": {"dopant": "Gd", "codopant": "Dy", "share": 75}, "added_cations_1e14_per_cm2": {"Dy": 5.44, "Gd": 1.81}, "method": "Learned potentials made this structure. NEP89 quenched the two films, and PET-MAD relaxed them, and then, with every mass set to 25 u, melted the middle of the stack at 5000 K, held it at 3200 K for 4.5 ps, cooled it to 1400 K in 9 ps and then to 100 K, and relaxed it. r²SCAN in VASP at 420 eV (PAW, Γ point, dipole correction) then relaxed it for up to 12 steps, towards 0.12 eV/Å. Atoms tagged 0 stayed where the potentials put them, and those tagged 2 moved as one body. A threshold shift is the vacuum step of a blank, which is the same stack with a layer of HfO₂, less this stack's. The learned potential is poor for open 4f shells, so it melted Y in place of Dy, and only the DFT relaxation tells the two apart. There Dy is trivalent, with its 4f electrons held in the core, so their levels are left out of the gap. The learned potential is poor for open 4f shells, so it melted Y in place of Gd, and only the DFT relaxation tells the two apart. There Gd is trivalent, with its 4f electrons held in the core, so their levels are left out of the gap. Our DFT code has no PAW file of Eu, Gd or Yb with 4f in the core, so VASP calculated these cells. The undoped ones are our DFT code's.", "check_against_measurements": "This method missed its check: for six elements, differences between mean shifts were 0.32 V off, where 0.25 was allowed and predicting no change gives 0.44. That supports a large change's direction, and not its size. The other quantities are unchecked. Measured with Dy alone, in other stacks: about −0.25 V from a 1 nm cap, of which an unknown share reached the interface (Van Elshocht et al., Journal of Vacuum Science and Technology B 27, 209, 2009). Measured with Gd alone, in other stacks: about −0.35 V from a cap of unknown dose, though +0.11 V without the gate's silicon overlayer (Caraveo-Frescas et al., Applied Physics Letters, 2012).", "limits": "There is no silicon channel, gate metal or fixed charge, and the layer was put at the interface by hand. The potentials have no explicit long-range electrostatics. PET-MAD's energies favour large dipoles more than r²SCAN's do, so it probably exaggerates differences between layers. The slab's free faces can set its gap. The melt's height is fixed by an assumed volume for each oxide, which the added thickness mostly repeats.", "note": "This is one small glass. Its step scatters from glass to glass by 0.6 to 1.2 V, depending on the layer, so only the mean of many is a prediction. A state's shares are of its weight inside VASP's PAW spheres, and another division would give other shares.", "caution": "Some of these results are doubtful; see the notes after them.", "zero_of_the_shifts": "The blank only adds HfO₂ to HfO₂, which should shift nothing, yet its vacuum step lies 0.26 ± 0.05 V from that of the stack with no layer, for an unknown cause. So the zero of these shifts is unsure by about that much, and those from the blank were mostly more negative than the measured ones.", "threshold_shift_of_all_cells_V": {"mean": -0.451, "standard_error": 0.075, "cells": 128, "mean_from_the_stack_with_no_layer": -0.186}, "r2SCAN": {"vacuum_step_hafnia_less_silica_eV": -2.144, "slab_gap_eV": 3.566, "highest_filled_state_shares": {"O": 0.96, "Si": 0.0, "Hf": 0.0, "Dy": 0.03, "Gd": 0.01}, "lowest_empty_state_shares": {"O": 0.14, "Si": 0.0, "Hf": 0.86, "Dy": 0.0, "Gd": 0.0}, "threshold_shift_V": 0.5, "largest_force_left_eV_per_angstrom": 0.887, "dopants": {"Dy": {"effective_coordination_number": 5.23, "oxygen_bond_angstrom": 2.258, "share_of_its_oxygens_on_Si": 0.5, "share_of_its_oxygens_on_Hf": 0.5}, "Gd": {"effective_coordination_number": 5.54, "oxygen_bond_angstrom": 2.293, "share_of_its_oxygens_on_Si": 0.75, "share_of_its_oxygens_on_Hf": 0.25}}, "Si_O_Si_bridges": 39, "oxygens_on_one_Si": 18, "O_O_bonds": 0}, "structure_from_the_learned_potentials": {"cell_angstrom": [10.5, 10.5, 29.0], "elements": "O Si Si O O Si Si O O Si O O Si O O O O O Si O O O O O O O O O Si O O Si O O O Si Si O O O Si O O O Si O O Si O O Si Si Si O Si O O O O Si O O Si Si Si O Si Si O O O O O O Hf O Hf Hf O O O O Hf Hf O Hf O O O O O O Hf Hf O O Hf Hf O O Hf O O Hf Hf O O O O Hf Hf O O Hf O O Hf O O O O O Hf O O Hf O Hf O Hf O O O O Hf O O O Hf O O O O Hf Dy Gd O O O O O O O O Dy Dy Gd O O O O Dy Dy Dy", "tags": "01110100000101101000111101010101000000001111011110100011100101011101100111221122212122111222121122112212222111121121112212121211122222121122112111111111111111111111", "positions_angstrom": [[0.079, 10.281, 7.589], [3.856, 6.724, 10.767], [7.649, 8.701, 11.981], [1.088, 3.591, 9.75], [1.404, 2.57, 7.385], [6.839, 2.89, 9.123], [5.028, 10.358, 6.954], [2.867, 2.865, 5.275], [10.083, 4.404, 7.609], [9.795, 4.608, 5.998], [2.537, 8.238, 8.358], [8.363, 3.252, 9.677], [1.362, 2.436, 5.764], [2.027, 9.128, 17.947], [4.9, 0.566, 11.181], [9.0, 10.304, 5.43], [0.216, 6.45, 12.407], [5.268, 10.115, 8.533], [1.043, 3.939, 8.185], [8.203, 4.44, 5.646], [9.624, 9.042, 9.207], [3.972, 8.31, 10.694], [10.12, 2.663, 11.724], [1.053, 8.275, 10.461], [4.459, 1.349, 6.65], [5.18, 0.032, 15.666], [0.972, 0.906, 5.374], [9.617, 9.056, 18.188], [0.024, 10.211, 5.952], [1.664, 3.988, 12.284], [4.045, 9.175, 6.42], [6.047, 6.293, 12.96], [6.815, 3.069, 7.429], [0.403, 8.743, 5.43], [2.076, 5.134, 7.79], [9.358, 0.05, 8.642], [3.682, 5.298, 8.012], [0.218, 3.483, 5.237], [10.279, 6.094, 5.548], [7.656, 1.917, 5.311], [8.181, 3.758, 19.135], [2.269, 5.757, 14.026], [5.626, 7.14, 14.325], [1.998, 1.487, 11.269], [0.621, 7.326, 6.171], [4.044, 5.669, 9.532], [6.764, 1.295, 9.507], [5.895, 0.034, 10.016], [1.133, 8.953, 12.858], [2.228, 7.192, 5.96], [3.909, 0.52, 14.766], [4.264, 2.882, 6.121], [7.805, 0.562, 6.175], [8.265, 0.832, 7.72], [8.918, 2.168, 10.749], [4.749, 5.69, 18.174], [5.853, 3.52, 10.218], [6.435, 10.212, 6.171], [4.238, 3.925, 7.379], [1.633, 5.582, 12.537], [4.31, 6.599, 7.259], [2.416, 6.289, 11.35], [3.308, 7.849, 6.969], [1.184, 2.848, 11.221], [0.744, 8.414, 8.874], [9.644, 0.987, 9.898], [7.058, 3.302, 5.858], [0.237, 8.018, 11.903], [2.74, 0.605, 15.996], [5.545, 3.432, 5.242], [0.199, 7.421, 7.755], [7.847, 1.678, 11.866], [4.309, 3.806, 16.389], [7.723, 5.161, 18.445], [4.242, 3.755, 22.237], [0.36, 3.758, 23.712], [5.838, 8.96, 19.696], [3.31, 7.309, 18.206], [5.658, 5.51, 21.754], [3.128, 5.505, 21.949], [2.802, 0.254, 23.76], [0.114, 0.619, 15.004], [6.906, 2.004, 23.338], [0.773, 5.564, 19.584], [8.379, 5.505, 21.95], [6.907, 9.003, 23.338], [2.224, 5.413, 18.024], [9.812, 0.349, 20.074], [9.822, 7.246, 20.098], [8.051, 7.253, 23.761], [5.611, 3.758, 23.71], [5.655, 2.008, 21.752], [3.493, 3.824, 18.249], [1.657, 9.002, 23.339], [3.074, 7.093, 16.23], [7.013, 3.719, 20.269], [1.657, 5.504, 23.34], [4.244, 7.255, 22.239], [7.236, 7.14, 12.255], [6.027, 4.751, 13.51], [1.657, 2.004, 23.338], [0.361, 0.258, 23.711], [4.848, 1.802, 18.062], [9.494, 3.755, 22.238], [9.493, 7.256, 22.238], [0.36, 7.259, 23.714], [0.406, 2.009, 21.754], [0.872, 3.662, 15.706], [10.264, 1.629, 17.819], [8.684, 7.148, 18.212], [5.987, 5.613, 19.693], [3.129, 9.004, 21.95], [1.84, 7.305, 19.697], [1.041, 1.88, 16.232], [8.052, 0.254, 23.76], [1.732, 3.757, 19.852], [8.658, 0.368, 18.037], [4.572, 3.696, 19.98], [2.802, 7.252, 23.762], [3.128, 2.006, 21.948], [7.046, 0.094, 19.311], [8.378, 9.005, 21.95], [3.316, 0.217, 18.308], [2.803, 3.754, 23.763], [10.189, 5.825, 17.902], [9.492, 0.256, 22.236], [1.892, 0.281, 19.81], [5.975, 1.91, 19.688], [7.443, 7.758, 16.888], [4.242, 0.256, 22.237], [5.61, 0.259, 23.71], [0.408, 5.509, 21.755], [8.379, 2.006, 21.948], [5.61, 7.258, 23.713], [0.624, 9.042, 19.596], [0.407, 9.008, 21.754], [0.104, 7.668, 15.593], [7.694, 2.415, 18.31], [6.907, 5.504, 23.339], [5.657, 9.008, 21.755], [7.849, 0.286, 16.253], [9.638, 3.705, 19.874], [8.053, 3.754, 23.762], [0.77, 1.98, 19.639], [5.864, 2.671, 12.306], [4.22, 5.55, 15.031], [4.564, 0.259, 20.098], [4.615, 9.014, 18.11], [4.837, 6.189, 11.927], [4.569, 7.282, 20.129], [9.255, 8.633, 11.811], [7.46, 9.568, 13.382], [3.338, 9.917, 13.776], [7.102, 7.378, 19.613], [5.924, 2.159, 15.955], [8.651, 0.948, 13.85], [2.934, 10.001, 11.586], [7.162, 2.311, 14.3], [4.406, 1.932, 14.16], [6.915, 9.398, 10.693], [2.263, 2.085, 18.027], [1.023, 5.856, 16.022], [6.602, 8.898, 15.352], [1.389, 9.165, 15.021]]}, "structure_after_r2SCAN": {"cell_angstrom": [10.5, 10.5, 29.0], "elements": "O Si Si O O Si Si O O Si O O Si O O O O O Si O O O O O O O O O Si O O Si O O O Si Si O O O Si O O O Si O O Si O O Si Si Si O Si O O O O Si O O Si Si Si O Si Si O O O O O O Hf O Hf Hf O O O O Hf Hf O Hf O O O O O O Hf Hf O O Hf Hf O O Hf O O Hf Hf O O O O Hf Hf O O Hf O O Hf O O O O O Hf O O Hf O Hf O Hf O O O O Hf O O O Hf O O O O Hf Dy Gd O O O O O O O O Dy Dy Gd O O O O Dy Dy Dy", "tags": "01110100000101101000111101010101000000001111011110100011100101011101100111221122212122111222121122112212222111121121112212121211122222121122112111111111111111111111", "positions_angstrom": [[0.079, 10.281, 7.589], [3.958, 6.738, 10.789], [7.665, 9.049, 11.941], [1.054, 3.626, 9.756], [1.404, 2.57, 7.385], [6.884, 3.075, 9.038], [5.028, 10.358, 6.954], [2.867, 2.865, 5.275], [10.083, 4.404, 7.609], [9.795, 4.608, 5.998], [2.537, 8.238, 8.358], [8.452, 3.289, 9.514], [1.362, 2.436, 5.764], [1.781, 10.133, 17.295], [4.855, 0.652, 11.082], [9.0, 10.304, 5.43], [0.118, 6.688, 12.189], [5.268, 10.115, 8.533], [1.043, 3.939, 8.185], [8.203, 4.44, 5.646], [9.589, 9.043, 9.196], [4.128, 8.324, 10.774], [10.061, 2.703, 11.717], [1.097, 8.551, 10.436], [4.459, 1.349, 6.65], [5.026, 1.248, 15.362], [0.972, 0.906, 5.374], [9.453, 10.055, 17.585], [0.024, 10.211, 5.952], [1.496, 4.187, 12.261], [4.045, 9.175, 6.42], [6.042, 6.801, 13.102], [6.815, 3.069, 7.429], [0.403, 8.743, 5.43], [2.076, 5.134, 7.79], [9.358, 0.05, 8.642], [3.682, 5.298, 8.012], [0.218, 3.483, 5.237], [10.279, 6.094, 5.548], [7.656, 1.917, 5.311], [7.956, 4.751, 18.353], [2.043, 6.182, 13.837], [5.444, 8.042, 14.064], [2.009, 1.648, 11.364], [0.621, 7.326, 6.171], [4.085, 5.699, 9.537], [6.514, 1.537, 9.415], [5.883, 0.149, 9.933], [1.162, 9.089, 12.896], [2.228, 7.192, 5.96], [3.731, 1.344, 14.367], [4.264, 2.882, 6.121], [7.805, 0.562, 6.175], [8.265, 0.832, 7.72], [8.964, 2.226, 10.608], [4.481, 6.679, 17.296], [5.989, 3.938, 10.059], [6.435, 10.212, 6.171], [4.238, 3.925, 7.379], [1.509, 5.786, 12.372], [4.31, 6.599, 7.259], [2.437, 6.385, 11.239], [3.308, 7.849, 6.969], [1.139, 2.963, 11.254], [0.752, 8.477, 8.82], [9.749, 1.046, 9.822], [7.058, 3.302, 5.858], [0.221, 8.295, 11.852], [2.514, 1.515, 15.472], [5.545, 3.432, 5.242], [0.199, 7.421, 7.755], [7.762, 1.692, 11.522], [3.625, 4.56, 15.745], [7.43, 6.129, 17.629], [4.046, 4.71, 21.477], [0.164, 4.713, 22.952], [5.793, 9.785, 18.81], [3.024, 8.301, 17.607], [5.461, 6.465, 20.994], [2.932, 6.46, 21.189], [2.606, 1.209, 23.0], [-0.026, 1.28, 14.617], [6.71, 2.959, 22.578], [0.555, 6.485, 18.915], [8.183, 6.461, 21.19], [6.71, 9.959, 22.578], [1.96, 6.361, 17.35], [9.619, 1.307, 19.399], [9.619, 8.188, 19.321], [7.855, 8.209, 23.001], [5.415, 4.713, 22.95], [5.459, 2.963, 20.992], [3.15, 4.697, 17.694], [1.461, 9.958, 22.579], [2.516, 8.22, 15.658], [6.776, 4.69, 19.491], [1.46, 6.459, 22.58], [4.047, 8.211, 21.479], [7.235, 7.499, 12.263], [6.061, 5.562, 14.19], [1.46, 2.96, 22.578], [0.165, 1.213, 22.951], [4.563, 2.93, 17.464], [9.298, 4.71, 21.478], [9.297, 8.212, 21.478], [0.164, 8.215, 22.954], [0.21, 2.964, 20.994], [0.133, 4.458, 15.123], [10.018, 2.521, 17.179], [8.587, 8.169, 17.498], [5.74, 6.538, 18.914], [2.933, 9.959, 21.19], [1.602, 8.268, 19.025], [0.777, 2.764, 15.614], [7.856, 1.209, 23.0], [1.515, 4.687, 19.169], [8.42, 1.286, 17.421], [4.327, 4.798, 19.325], [2.605, 8.207, 23.002], [2.932, 2.962, 21.188], [6.84, 1.08, 18.7], [8.182, 9.961, 21.19], [3.173, 1.218, 17.636], [2.606, 4.709, 23.003], [9.86, 6.496, 17.378], [9.296, 1.211, 21.476], [1.704, 1.253, 19.135], [5.798, 2.841, 18.97], [6.86, 9.226, 16.979], [4.045, 1.211, 21.477], [5.414, 1.214, 22.95], [0.211, 6.465, 20.995], [8.182, 2.961, 21.188], [5.414, 8.214, 22.953], [0.46, 10.05, 18.916], [0.211, 9.964, 20.994], [-0.58, 8.41, 15.669], [7.484, 3.359, 17.573], [6.711, 6.459, 22.579], [5.461, 9.963, 20.995], [7.715, 1.053, 15.668], [9.385, 4.629, 19.183], [7.856, 4.709, 23.002], [0.52, 2.9, 18.937], [5.68, 2.618, 11.796], [3.939, 6.577, 14.921], [4.378, 1.218, 19.343], [4.342, 9.939, 17.379], [4.882, 6.186, 12.063], [4.376, 8.217, 19.34], [9.279, 8.983, 11.825], [7.412, 10.045, 13.212], [3.462, 10.407, 13.676], [6.957, 8.157, 19.148], [5.63, 3.499, 15.159], [8.542, 1.523, 13.537], [2.929, 10.066, 11.53], [6.891, 2.856, 13.625], [4.104, 2.672, 13.512], [6.984, 9.618, 10.58], [1.964, 3.018, 17.383], [0.54, 6.547, 15.505], [6.156, 9.927, 15.048], [1.07, 9.823, 15.005]]}, "notes_on_the_results": {"known_limit": "Where our DFT code holds a lanthanide's 4f shell in the core, it uses pslibrary's PAW files with an added f projector. That projector was set by agreement with VASP, so a repeat in VASP isn't wholly independent. "}, "run_times": ["melt and quench of 2 cells with the learned potential PET-MAD, 64 runs (164 atoms): 3,601 to 6,739 s each on 4 vCPUs (AMD EPYC).", "r²SCAN relaxation in VASP, 128 runs (164 atoms): 1,107 to 6,938 s each on 16 vCPUs (AMD EPYC, Intel Xeon).", "HSE06 single point in VASP, 4 runs (164 atoms): 1,391 to 2,169 s each on 16 vCPUs (AMD EPYC, Intel Xeon)."]}